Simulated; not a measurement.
{"formula": "NiIr7", "space_group": "Fm-3m", "property": "phonon spectrum", "method": {"name": "harmonic phonons by finite displacements in r²SCAN", "program": "The DFT code for the forces and phonopy 4.13 for the interpolation, with our own scripts for the force constants and sums", "known_error": "In our tests on crystals that r²SCAN makes magnetic metals, the highest optical frequency at Γ, without any longitudinal shift, was typically 4% from the measured one and at worst 19% (12 crystals), but it gave a stable ferromagnet (hcp Co) a large imaginary mode in two programs."}, "notes": ["The force constants are from frozen waves at 3 distinct wavevectors, on a superlattice that is at least 10 Å across.", "The electrons are smeared by 0.15 eV, which weakens any anomaly that comes from the Fermi surface.", "The sums over the modes are given whether or not the crystal survives to each temperature, and leave out anharmonicity, thermal expansion, the electrons' part and the spins' part.", "The k-points can move a metal's low modes far: in our tests a denser mesh raised one by half in one metal, and made a large imaginary one real in another.", "The spectrum is that of this magnetic state, and weak moments that the real metal lacks could hide an instability.", "An instability that the Fermi surface causes between the calculated wavevectors could be missed, as could a weak one to a uniform strain.", "The Debye temperature is that of a Debye spectrum with the same mean frequency, and can lie far from the usual one, which rests on the sound waves.", "The dispersion's lines are in the reciprocal axes of the conventional cell, and run from Γ up to the wave that doubles the primitive cell. A point with * is interpolated, which is least sure for the lowest branches, and can make a real mode imaginary.", "The values leave out spin–orbit coupling.", "The remaining notes are on the crystal's structure and ground state.", "r²SCAN can give a metal moments that are too large, or that the real one lacks, and can choose the wrong order."], "structure": {"cell": {"a": 7.636}, "sites": [["Ni", "4a", 0, 0, 0], ["Ir", "4b", 0.5, 0.5, 0.5], ["Ir", "24d", 0, 0.25, 0.25]], "relaxed_in": "r²SCAN", "starting_structure": "a calculated one from the Alexandria database"}, "values": {"has_imaginary_modes": false, "highest_frequency_cm-1": 212, "optical_frequencies_at_gamma_cm-1": [97, 97, 97, 104, 104, 117, 117, 117, 135, 135, 135, 149, 149, 149, 191, 191, 191, 195, 195, 195, 212], "frequencies_at_zone_boundary_cm-1": {"L": [76, 76, 91, 91, 113, 126, 126, 137, 140, 141, 141, 145, 145, 162, 162, 163, 171, 182, 183, 183, 194, 195, 195, 206], "X": [94, 94, 107, 120, 120, 127, 131, 131, 138, 138, 145, 154, 154, 161, 165, 165, 175, 175, 177, 190, 192, 198, 198, 209]}, "dispersion_cm-1": {"(ζ, 0, 0)": {"ζ = 0": [0, 0, 0, 97, 97, 97, 104, 104, 117, 117, 117, 135, 135, 135, 149, 149, 149, 191, 191, 191, 195, 195, 195, 212], "ζ = 1/4*": [32, 32, 59, 99, 101, 101, 107, 110, 120, 120, 122, 136, 136, 139, 150, 150, 152, 190, 190, 194, 195, 195, 195, 210], "ζ = 1/2*": [62, 62, 102, 109, 109, 111, 115, 124, 126, 126, 134, 139, 139, 148, 154, 154, 159, 186, 186, 195, 196, 196, 203, 203], "ζ = 3/4*": [85, 85, 105, 117, 117, 124, 130, 130, 139, 139, 139, 143, 151, 157, 160, 160, 167, 179, 179, 194, 196, 198, 198, 208], "ζ = 1": [94, 94, 107, 120, 120, 127, 131, 131, 138, 138, 145, 154, 154, 161, 165, 165, 175, 175, 177, 190, 192, 198, 198, 209]}, "(ζ, ζ, 0)": {"ζ = 0": [0, 0, 0, 97, 97, 97, 104, 104, 117, 117, 117, 135, 135, 135, 149, 149, 149, 191, 191, 191, 195, 195, 195, 212], "ζ = 1/4*": [42, 45, 81, 98, 102, 102, 111, 117, 120, 122, 128, 138, 138, 142, 150, 151, 156, 188, 191, 194, 194, 196, 197, 207], "ζ = 1/2*": [78, 84, 97, 109, 110, 122, 126, 133, 135, 135, 145, 147, 149, 152, 153, 156, 172, 180, 185, 194, 194, 196, 200, 202], "ζ = 3/4*": [95, 102, 102, 116, 117, 126, 126, 136, 137, 140, 149, 151, 154, 155, 163, 170, 173, 178, 182, 185, 191, 198, 200, 206], "ζ = 1": [94, 94, 107, 120, 120, 127, 131, 131, 138, 138, 145, 154, 154, 161, 165, 165, 175, 175, 177, 190, 192, 198, 198, 209]}, "(ζ, ζ, ζ)": {"ζ = 0": [0, 0, 0, 97, 97, 97, 104, 104, 117, 117, 117, 135, 135, 135, 149, 149, 149, 191, 191, 191, 195, 195, 195, 212], "ζ = 1/8*": [26, 26, 53, 98, 98, 100, 108, 108, 119, 119, 122, 135, 137, 137, 150, 150, 152, 191, 191, 192, 195, 195, 196, 210], "ζ = 1/4*": [50, 50, 97, 97, 99, 105, 120, 120, 123, 123, 134, 136, 143, 143, 152, 152, 159, 189, 189, 193, 194, 194, 199, 205], "ζ = 3/8*": [68, 68, 94, 94, 111, 125, 125, 132, 134, 134, 137, 146, 146, 149, 157, 157, 167, 186, 186, 190, 195, 195, 197, 204], "ζ = 1/2": [76, 76, 91, 91, 113, 126, 126, 137, 140, 141, 141, 145, 145, 162, 162, 163, 171, 182, 183, 183, 194, 195, 195, 206]}}, "density_of_states": {"bin_width_cm-1": 20, "percent_of_modes": [0, 0, 1, 2, 8, 12, 20, 20, 10, 21, 6]}, "mean_frequency_cm-1": 148, "mean_frequency_by_element_cm-1": {"Ni": 189, "Ir": 142}, "debye_temperature_of_the_mean_frequency_K": 284, "widest_gap_cm-1": 0, "zero_point_energy_meV_per_atom": 27.5, "vibrational_free_energy_meV_per_atom": {"50 K": 27, "100 K": 23, "200 K": 4, "298 K": -27, "600 K": -166, "1000 K": -409}, "vibrational_entropy_J_per_K_mol_atoms": {"50 K": 2.8, "100 K": 11.4, "200 K": 25.6, "298 K": 34.9, "600 K": 51.9, "1000 K": 64.5}, "isochoric_heat_capacity_J_per_K_mol_atoms": {"50 K": 7.4, "100 K": 17.3, "200 K": 22.6, "298 K": 23.9, "600 K": 24.7, "1000 K": 24.8}, "isochoric_specific_heat_at_298_K_J_per_g_K": 0.136, "mean_on_site_force_constant_N_per_m": {"Ni": 126, "Ir": 241}, "rms_displacement_along_one_axis_at_298_K_Å": {"Ni": 0.065, "Ir": 0.05}, "rms_displacement_along_one_axis_at_0_K_Å": {"Ni": 0.04, "Ir": 0.026}}, "ground_state": {"method": "r²SCAN", "program": "dft", "energy_above_hull_meV_per_atom": 19, "magnetic_order": "ferromagnetic"}, "notes_on_the_results": {"notes": ["The zone's boundary is listed only where a wave doubles the cell. The softest mode there has 100% of its kinetic energy on Ir, and moves the atoms mostly across the wavevector. Ir moves furthest.", "The spectrum has no gap wider than 6 cm⁻¹.", "The forces are those of its calculated ferromagnetic order at 0 K."]}, "run_times": {"this_property": ["r²SCAN single point (8 atoms, 10×10×10 k-mesh, spin-polarised): 57 s on 4 vCPUs (Intel Xeon).", "r²SCAN single point, 10 runs (spin-polarised): from 46 s (8 atoms, 10×10×10 k-mesh) to 5.7 min (16 atoms, 500 k-points) on 16 vCPUs, summing to 28 min.", "phonopy, phonon spectrum and thermal properties from given force constants (8 atoms): 2 s on 4 vCPUs (Intel Xeon).", "phonopy, phonon density of states from given force constants (8 atoms): 2 s on 4 vCPUs (Intel Xeon).", "phonopy, phonon dispersion from given force constants (8 atoms): 2 s on 4 vCPUs (Intel Xeon).", "Together these used 7.5 vCPU-hours."]}}